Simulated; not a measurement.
{"formula": "AmSe2Br2", "space_group": "C2/m", "property": "band gap", "method": {"name": "HSE06, without phonons or spin–orbit coupling", "program": "dft", "known_error": "In our tests HSE06 left no gap in two magnets that are measured to have one of about 1 eV or more."}, "notes": ["The calculation keeps the crystal's symmetry, so it could miss a gap that needs orbitals or charges to order, or atoms to pair.", "The remaining notes are on the crystal's structure and ground state.", "Nearly all the compounds of Am from which the hull is built are copies of like elements' compounds, so a missing competing phase is likelier than usual.", "A partly filled 5f shell has several states in r²SCAN, and a calculation can end in one that is up to 0.1 eV per atom above the lowest, with another gap and another ranking of the magnetic orders. In our tests against measurement, r²SCAN bound trivalent americium too weakly, by about 0.8 eV for each Am atom, and tetravalent by 0.4. So it can make americium divalent where it really isn't.", "The ground state's moments on americium are the spins alone, without the orbital moments that spin–orbit coupling brings. In trivalent americium, the usual kind, the orbital moment cancels the spin, so americium may really have no moment.", "r²SCAN+rVV10 can give a metal moments that are too large, or that the real one lacks, and can choose the wrong order."], "caution": "The crystal's structure or ground state is in some doubt; see the notes after the results.", "structure": {"cell": {"a": 14.429, "b": 5.68, "c": 9.079, "beta": 127.66}, "sites": [["Am", "4i", 0.0819, 0, 0.3361], ["Se", "8j", 0.0953, 0.2535, 0.0433], ["Br", "4i", 0.1418, 0, 0.7199], ["Br", "4i", 0.3474, 0, 0.528]], "relaxed_in": "r²SCAN+rVV10", "starting_structure": "a guess, made by putting other elements into another crystal's structure, with its cell estimated from like compounds, by learned potentials and a fit to DFT's volumes"}, "values": {"band_gap_eV": 0.0}, "ground_state": {"method": "r²SCAN+rVV10", "program": "dft", "energy_above_hull_meV_per_atom": 53, "band_gap_eV": 0.0, "band_gap_with_spin_orbit_eV": 0.0, "magnetic_order": "ferromagnetic", "kind_of_order_is_decided_in_this_method": false}, "notes_on_the_results": {"notes": ["Neither spin has a gap at the Fermi level in HSE06.", "The remaining notes are on the crystal's structure and ground state.", "The crystal's relaxation began in space group P-1 with 10 atoms in the primitive cell, and ended within 0.03 Å of the higher symmetry of space group C2/m.", "The crystal's strongest bonds, judged by their lengths, formed layers before its relaxation, and now form a three-dimensional network.", "The magnetic order is undecided, since the runs disagree on how the lowest states rank.", "r²SCAN puts the filled 5f levels of americium too high and the empty ones too low, which can close a gap, and then makes its magnetic order unreliable. Such salts are usually insulators, so the real crystal may well have a gap.", "Spin–orbit coupling takes the ground state's density of states at the Fermi level from 0.60 to 0.73 per eV per atom."]}, "run_times": {"this_property": ["HSE06 single point with band energies, 2 runs (10 atoms, 60 k-points, bands at 14 k-points, spin-polarised): 15 to 16 min each on 32 vCPUs (Intel Xeon).", "PBEsol+U single point, 3 runs (10 atoms, 12 k-points, spin-polarised): 14 to 30 s each on 4 vCPUs (Intel Xeon), summing to 59 s.", "PBEsol+U search for the lowest filling of the orbitals (10 atoms, 12 k-points, spin-polarised, light settings): 67 s on 4 vCPUs (Intel Xeon).", "Together these used 17 vCPU-hours."]}}